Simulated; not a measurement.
{"formula": "MgZnS2", "space_group": "Cm", "property": "relaxed structure and formation energy", "method": {"name": "r²SCAN", "program": "dft", "known_error": "On compounds other than oxides and halides in our tests, it missed measured formation enthalpies by 0.06 eV per atom and volumes by 1.6% on average. Its competing phases and elements may have used one too. Put on one zero, their energies agreed within 0.13 meV per atom in nine of ten, but about one magnetic run in fifty ended in another state."}, "notes": ["A learned potential took the relaxation's first steps, and DFT finished it. No distortion of lower symmetry was looked for, except any that an order of spins or orbitals brings, so the crystal may be unstable against one.", "The hull is built from a list of measured and predicted phases of these elements, in the same method. Most of those were relaxed by a learned potential and then loosely by DFT, which in a few left the potential's cell as it was.", "A label such as Mg1 counts that element's sites, in the structure's order.", "The formation energy is relative to hcp Mg, hcp Zn and orthorhombic S₈.", "The gap in r²SCAN is typically 20 to 30% too narrow, by our tests."], "caution": "Some of these results are doubtful; see the notes after them.", "values": {"formation_energy_eV_per_atom": -1.301, "energy_above_hull_meV_per_atom": 28, "cohesive_energy_eV_per_atom": 3.57, "band_gap_eV": 3.25, "gap_is_direct": true, "least_direct_gap_eV": 3.25, "density_g_per_cm3": 3.02, "volume_Å3_per_atom": 21.12, "magnetic_order": "none", "dimensions_of_bonding": 3, "is_polar": true, "nearest_neighbours_Å": {"Zn–S": 2.33, "Mg–S": 2.42}, "neighbours": {"Mg1 and Mg2": "4 S at 2.42 to 2.46 Å [MgS₄ tetrahedron, angles 105 to 112°]", "Zn1 and Zn2": "4 S at 2.33 to 2.37 Å [ZnS₄ tetrahedron]", "S1 and S3": "2 Zn at 2.35 to 2.36 Å and 2 Mg at 2.43 to 2.44 Å", "S2": "3 Zn (1 at 2.36 and 2 at 2.37 Å) and 1 Mg at 2.46 Å", "S4": "1 Zn at 2.33 Å and 3 Mg (2 at 2.42 and 1 at 2.43 Å)"}, "shortest_distances_of_other_pairs_Å": {"Zn–Zn": 3.86, "Mg–Mg": 3.86, "Mg–Zn": 3.89}, "lowest_mixture_of_other_formulas": [{"formula": "MgS", "space_group": "Fm-3m", "share_of_atoms": 0.5, "formation_energy_eV_per_atom": -1.677, "structure_is_from": "the Materials Project"}, {"formula": "ZnS", "space_group": "F-43m", "share_of_atoms": 0.5, "formation_energy_eV_per_atom": -0.982, "structure_is_from": "the Materials Project"}], "energy_above_that_mixture_meV_per_atom": 28}, "structure": {"cell": {"a": 14.416, "b": 3.909, "c": 6.788, "beta": 117.96}, "sites": [["Mg", "2a", 0, 0, 0], ["Mg", "2a", 0.2449, 0, 0.9081], ["Zn", "2a", 0.494, 0, 0.4919], ["Zn", "2a", 0.7488, 0, 0.4172], ["S", "2a", 0.0535, 0, 0.7088], ["S", "2a", 0.3083, 0, 0.3136], ["S", "2a", 0.5636, 0, 0.2397], ["S", "2a", 0.8093, 0, 0.8012]], "relaxed_in": "r²SCAN", "before_relaxation": {"source": "a calculated one from the Alexandria database", "space_group": "Cm", "cell": {"a": 14.536, "b": 3.943, "c": 6.841, "beta": 118}, "sites": [["Mg", "2a", 0, 0, 0], ["Mg", "2a", 0.2452, 0, 0.9083], ["Zn", "2a", 0.494, 0, 0.4923], ["Zn", "2a", 0.7485, 0, 0.4172], ["S", "2a", 0.0539, 0, 0.71], ["S", "2a", 0.3081, 0, 0.3133], ["S", "2a", 0.563, 0, 0.2387], ["S", "2a", 0.8094, 0, 0.8023]]}}, "notes_on_the_results": {"notes": ["Through its 4 S, each Mg shares corners with 5 Mg (Mg–S–Mg 105 to 109°) and 7 Zn. Through its 4 S, each Zn shares corners with 7 Mg and 5 Zn (Zn–S–Zn 109 to 113°).", "Another structure of this formula, one from the Materials Project in space group P-4m2, lies 3 meV per atom above the crystal, which counts as a tie, and has nearly the same volume.", "No moments survive from a start with parallel spins.", "The band gap is direct, at Γ."]}, "run_times": {"relaxation_and_ground_state": ["The learned potential PET-MAD, first guess at the structure, which DFT may not use (8 atoms): 14 s on 4 vCPUs (AMD EPYC).", "r²SCAN single point, 2 runs (8 atoms): 14 s (60 k-points, spin-polarised) and 17 s (240 k-points) on 4 vCPUs (AMD EPYC).", "r²SCAN relaxation (8 atoms, 60 k-points, 3 steps): 10 s on 4 vCPUs (AMD EPYC).", "r²SCAN single point with band energies, 2 runs (8 atoms, 60 k-points): 10 s (bands at 5 k-points) and 18 s (bands at 104 k-points) on 4 vCPUs (AMD EPYC).", "Together these used 5.5 vCPU-minutes."]}}